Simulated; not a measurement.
{"formula": "Bi3Ni18AsS16", "space_group": "I4/mmm", "property": "electric field gradients and quadrupole couplings", "method": {"name": "r²SCAN", "program": "our DFT code", "known_error": "In our tests on 74 crystals, 83 quadrupole couplings of various elements lay typically 10% from the measured ones, and within 25% four times in five, though small ones can be far off."}, "notes": ["The gradients are for atoms at rest. Vzz is the tensor's principal value of largest size. A coupling is the size of eQVzz/h, for the isotope's tabulated quadrupole moment Q (Stone, IAEA, INDC(NDS)-0833, 2021, and for Bi arXiv:2503.19488). A site's number counts its element's sites in the structure's order. The gradients are calculated with harder PAW data than usual, which can change the gradients at elements other than Bi by about a tenth.", "Spin–orbit coupling is left out, which can move the gradients at and beside Bi. In our tests it moved some heavy elements' by next to nothing, and Bi's in Bi₂Se₃ by over half."], "caution": "Some of these results are doubtful; see the notes after them.", "values": {"sites": {"Bi1": {"Vzz_1e21_V_per_m2": 47.1, "asymmetry": 0.0, "Vzz_axis": "along c", "isotope": "209Bi", "quadrupole_coupling_size_MHz": 481, "highest_NQR_line_MHz": 80.1}, "Bi2": {"Vzz_1e21_V_per_m2": -107, "asymmetry": 0.0, "Vzz_axis": "along c (towards a neighbouring Ni)", "isotope": "209Bi", "quadrupole_coupling_size_MHz": 1095, "highest_NQR_line_MHz": 182}, "Ni1": {"Vzz_1e21_V_per_m2": -1.76, "asymmetry": 0.23, "isotope": "61Ni", "quadrupole_coupling_size_MHz": 6.9, "highest_NQR_line_MHz": 3.48}, "Ni2": {"Vzz_1e21_V_per_m2": 2.2, "asymmetry": 0.42, "isotope": "61Ni", "quadrupole_coupling_size_MHz": 8.61, "highest_NQR_line_MHz": 4.43}, "Ni3": {"Vzz_1e21_V_per_m2": -5.27, "asymmetry": 0.21, "isotope": "61Ni", "quadrupole_coupling_size_MHz": 20.6, "highest_NQR_line_MHz": 10.4}, "As": {"Vzz_1e21_V_per_m2": 5.73, "asymmetry": 0.0, "isotope": "75As", "quadrupole_coupling_size_MHz": 43.1, "highest_NQR_line_MHz": 21.6}, "S1": {"Vzz_1e21_V_per_m2": 3.7, "asymmetry": 0.14, "isotope": "33S", "quadrupole_coupling_size_MHz": 6.21, "highest_NQR_line_MHz": 3.12}, "S2": {"Vzz_1e21_V_per_m2": 2.15, "asymmetry": 0.75, "isotope": "33S", "quadrupole_coupling_size_MHz": 3.61, "highest_NQR_line_MHz": 1.97}}}, "structure": {"cell": {"a": 10.212, "c": 10.751}, "sites": [["Bi", "2a", 0, 0, 0], ["Bi", "4d", 0, 0.5, 0.25], ["Ni", "4c", 0, 0.5, 0], ["Ni", "16m", 0.1445, 0.1445, 0.3788], ["Ni", "16m", 0.1714, 0.1714, 0.1256], ["As", "2b", 0, 0, 0.5], ["S", "16l", 0.1632, 0.3479, 0], ["S", "16n", 0, 0.2269, 0.2412]], "relaxed_in": "r²SCAN", "starting_structure": "a measured one from the Crystallography Open Database"}, "ground_state": {"method": "r²SCAN", "program": "our DFT code", "energy_above_hull_meV_per_atom": 17, "magnetic_order": "none"}, "notes_on_the_results": {"notes": ["By Löwdin's projections, Bi1's p orbital along the axis of Vzz holds 0.89 electrons, and the two across it 1.11 each on average; Bi2's p orbital along the axis of Vzz holds 1.21 electrons, and the two across it 0.73 each on average. These counts move charge from anions to cations, so they compare only between sites with like neighbours, and to about 0.03 electron. In our tests such counts followed large changes of a gradient, but not always those of about 10%.", "The gradient at Ni1, Ni2 and Ni3 is less sure than the known error says. In our repeats of gradients over 0.3 × 10²¹ V/m² that passed our other checks, our DFT code's and VASP's sizes differed by over a quarter at 17 of 48 sites of Ni and 12 of 44 of Ir, against 4% of all others.", "At Ni1, Ni2, Ni3, As, S1 and S2, a coarser mesh of k-points may change the gradient by up to a quarter, or by 0.04 × 10²¹ V/m² where it is small."]}, "run_times": {"this_property": ["Our DFT code, r²SCAN single point with electric field gradients, 2 runs (38 atoms, 800 eV cutoff): 59 s (96 k-points) and 1.9 min (192 k-points) on 16 vCPUs (AMD EPYC).", "Our DFT code, r²SCAN single point (38 atoms, 192 k-points): 64 s on 16 vCPUs (AMD EPYC).", "Together these used 63 vCPU-minutes."]}}